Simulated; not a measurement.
{"series": "Capture at the levels of Cu_Ga–Zn_Ga in zinc-blende GaAs", "what_changes": "the charge", "about": "These values are gathered from the members' own records, and the series may have further members that aren't given here. A pair of members is compared in the methods that have both. The methods disagree on it if two put it in opposite orders, each by more than any stated margin, and it's otherwise too close to tell if one is within that margin. Signs are counted likewise. A percentage is null where the mean size is within the margin. Agreement between methods doesn't show that they're right.", "quantities": [{"quantity": "the level above the valence band, in eV", "methods_and_checks": ["DFT, in supercells of 120 to 224 sites, with the screened hybrid HSE06, r²SCAN with 1/ε∞ of exact exchange (DD-r²SCAN), the middle-range hybrid HISS and plain r²SCAN. Each has its own band edges and its own curves, along the line between the two charges' minima. A small v is a vacancy. HSE06's levels passed their lab check, missing 55 measured ones, mostly in Si, Ge and GaN, by 0.13 eV on average (10% of the gap), while HISS's and r²SCAN's failed it. HSE06's differences within a host missed by 0.14 eV, nearly their own mean size, its only three in oxides were about 0.4 eV too shallow, and no gate oxide or silicon nitride was checked."], "members": [{"member": "(0/-1)", "note": "Its own record has further notes.", "HSE06": 0.16, "DD-r²SCAN": 0.22, "r²SCAN": 0.16}, {"member": "(-1/-2)", "note": "Its own record has further notes.", "HSE06": 0.4, "DD-r²SCAN": 0.46, "HISS": 0.45, "r²SCAN": 0.37}, {"member": "(-2/-3)", "note": "Its own record has further notes.", "HSE06": 0.91, "DD-r²SCAN": 0.95, "HISS": 1.02, "r²SCAN": 0.79}]}, {"quantity": "the mean of the two charges' relaxation energies, in eV", "methods_and_checks": ["DFT, in supercells of 120 to 224 sites, with the screened hybrid HSE06, r²SCAN with 1/ε∞ of exact exchange (DD-r²SCAN), the middle-range hybrid HISS and plain r²SCAN. Each has its own band edges and its own curves, along the line between the two charges' minima. A small v is a vacancy. These missed their lab check: 20 in HSE06, mostly in GaN, were too large by 0.17 eV on average (53% of their mean), as an offset and not a factor, though changes within a host were good to 28%."], "members": [{"member": "(0/-1)", "note": "Its own record has further notes. HISS's rests on an extended curve."}, {"member": "(-1/-2)", "note": "Its own record has further notes."}, {"member": "(-2/-3)", "note": "Its own record has further notes."}]}, {"quantity": "the classical barrier to capturing an electron, in eV, where the level is in the gap and the curves give one under 2.5", "methods_and_checks": ["DFT, in supercells of 120 to 224 sites, with the screened hybrid HSE06, r²SCAN with 1/ε∞ of exact exchange (DD-r²SCAN), the middle-range hybrid HISS and plain r²SCAN. Each has its own band edges and its own curves, along the line between the two charges' minima. A small v is a vacancy. These missed their lab check: half of 16 in HSE06 were 0.12 to 2.3 eV where the measured activation energy is under 0.09, so a high one doesn't show that the real capture is slow."], "members": [{"member": "(0/-1)", "note": "Its own record has further notes. HSE06's is over 2.5."}, {"member": "(-1/-2)", "note": "Its own record has further notes. HSE06's, DD-r²SCAN's and r²SCAN's rest on an extended curve."}, {"member": "(-2/-3)", "note": "Its own record has further notes.", "r²SCAN": 0.01}]}, {"quantity": "the classical barrier to capturing a hole, in eV, where the level is in the gap and the curves give one under 2.5", "methods_and_checks": ["DFT, in supercells of 120 to 224 sites, with the screened hybrid HSE06, r²SCAN with 1/ε∞ of exact exchange (DD-r²SCAN), the middle-range hybrid HISS and plain r²SCAN. Each has its own band edges and its own curves, along the line between the two charges' minima. A small v is a vacancy. These missed their lab check: half of 16 in HSE06 were 0.12 to 2.3 eV where the measured activation energy is under 0.09, so a high one doesn't show that the real capture is slow."], "members": [{"member": "(0/-1)", "note": "Its own record has further notes. HSE06's, DD-r²SCAN's, HISS's and r²SCAN's rest on an extended curve."}, {"member": "(-1/-2)", "note": "Its own record has further notes. HSE06's, DD-r²SCAN's, HISS's and r²SCAN's rest on an extended curve."}, {"member": "(-2/-3)", "note": "Its own record has further notes. HSE06's, DD-r²SCAN's, HISS's and r²SCAN's rest on an extended curve."}]}]}